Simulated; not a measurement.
{"formula": "Bi2CoTiO6", "space_group": "P2_1/c", "property": "band gap", "method": {"name": "HSE06, without phonons or spin–orbit coupling, but for the values that name the coupling", "program": "dft", "known_error": "In our tests on 44 magnetic insulators of 3d metals, HSE06 missed the measured gap, mostly an edge of absorption, by 0.7 eV on average, and was usually too wide."}, "notes": ["Whether the gap is direct is judged in the zone of the magnetic cell, which is twice as large as the crystal's primitive cell and folds its bands.", "Excitations within a partly filled d shell can absorb light far below this gap.", "That is with the moments along c, and is only an estimate, since a magnet's band edges may be other states in the two methods.", "The remaining notes are on the crystal's structure and ground state.", "r²SCAN+U can choose the wrong magnetic order, or give one to a crystal that really has none."], "caution": "The crystal's structure or ground state is in some doubt; see the notes after the results.", "structure": {"cell": {"a": 5.443, "b": 5.721, "c": 9.48, "beta": 124.49}, "sites": [["Bi", "4e", 0.239, 0.0501, 0.7483], ["Co", "2a", 0, 0, 0], ["Ti", "2d", 0.5, 0, 0.5], ["O", "4e", 0.1549, 0.1849, 0.4547], ["O", "4e", 0.269, 0.7087, 0.4484], ["O", "4e", 0.3598, 0.033, 0.2571]], "relaxed_in": "r²SCAN+U (U = 2.3 eV on Co and 1.4 eV on Ti)", "starting_structure": "a calculated one from the Open Quantum Materials Database"}, "values": {"band_gap_eV": 3.17, "gap_type": "direct", "least_direct_gap_eV": 3.17, "band_gap_with_spin_orbit_eV": 2.82, "sizes_of_the_largest_moments_within_atomic_spheres_μB": {"Co": 2.63}}, "ground_state": {"method": "r²SCAN+U", "program": "dft", "energy_above_hull_meV_per_atom": 35, "band_gap_eV": 2.48, "band_gap_with_spin_orbit_eV": 2.13, "magnetic_order": "antiferromagnetic"}, "notes_on_the_results": {"notes": ["The gap with spin–orbit coupling is HSE06's, less the 0.35 eV that the coupling takes from the gap in r²SCAN+U on this structure.", "The remaining notes are on the crystal's structure and ground state.", "The ground state's band edges weren't searched for again with spin–orbit coupling, so its gap with that may be too wide."]}, "run_times": {"this_property": ["HSE06 single point with band energies (40 atoms, 18 k-points, bands at 6 k-points, spin-polarised): 2.2 min on 32 vCPUs (AMD EPYC)."]}}